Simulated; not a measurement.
{"property": "binding energies and charge levels of a defect pair", "host": "4H-SiC", "formula": "SiC", "space_group": "P6_3mc", "defect": "Ge on a site of Si next to Si on a site of C", "symbol": "Ge_Si–Si_C", "method": "The defects' values and the gaps are calculated by DFT, and not measured. The main ones are the hybrid HSE06's, with r²SCAN's beside them where those were obtained. The program is the DFT code, a plane-wave PAW code, at 420 eV, with one mean-value k-point in each supercell. In every functional the cell is held at r²SCAN's lattice, and the host's sites and the distances between them are r²SCAN's. At each charge r²SCAN relaxed many starts in the small cell (sites, bonds made or broken, spins and random moves), and the best of those in the main cell. HSE06 then relaxed the best few at the charges that might be stable, with further starts where a carrier might settle on one atom. In the main cell the lowest states' energies add r²SCAN's change from that k-point to a 2×2×2 mesh. Charged cells have Kumagai and Oba's correction (Phys. Rev. B 89, 195205), by our own code, with the static permittivity. Band edges are the perfect crystal's in the same functional, a hybrid's from a coarse mesh plus r²SCAN's change to a fine one, and they aren't shifted to the measured gap. As a check of the size, r²SCAN's lowest structures were relaxed again in the large cell. There is no spin–orbit coupling, dispersion term or vibrational energy. Each run's spin is collinear and fixed. Open shells with no net spin were tried only on dangling bonds in a covalent crystal, or where some moments had turned over by themselves. Holes on separate anions were mostly tried only with parallel spins, so their net spin is undecided.", "known_error": "Against 60 measured levels of pairs, most of them in Si and none a deep one in an oxide, this method's HSE06 missed by 0.09 eV on average and by at most 0.42, so close levels or spins may be in the wrong order, and 14 of the 60 came out metastable or at or beyond a band's edge. Against 18 measured binding energies HSE06 missed by 0.21 eV on average and by at most 0.74, nearly always binding too strongly. Other functionals' values weren't checked against measurements. Levels in wide-gap oxides and nitrides are probably less sure, since they move with the share of exact exchange. The large cell moved about 95% of r²SCAN's levels and bindings by 0.09 eV or less, though it tends to move a layered host's further. Searching 61 defects again, with three times the random moves, found a lower state in HSE06 for 5 of them, by 0.2 to 0.5 eV, and at 7 of 183 stable charges.", "definitions": "The two parts are nearest neighbours of their kinds of site, and an interstitial lies beside its partner or on an atom beside it. A binding energy is the separate parts' energy less the pair's, so it's positive where they attract. At a fixed charge the parts share it in the cheapest way that their counted states allow, which may leave a hole (h⁺) or an electron (e⁻) to the crystal. At a given Fermi level each has its own stable charge, and electrons come and go at that level. A neutral defect is the lowest of its neutral state and its charged ones with their carriers given to the crystal, at the band's edge or self-trapped. Each charge has the lowest sites, shape and spin that were found for it, so a level may join states on unlike sites. Levels are thermodynamic. Stable charges, structures and unlabelled values are HSE06's. A level at or just beyond an edge is of a localised state, and may lie inside the real gap, above all where HSE06's is too narrow. Another functional's values are for the same charges, from its own valence band, and may lie outside its own gap. They're left out where no such state was obtained in it, or its lowest isn't counted. A state isn't counted if a carrier has over 30% of its weight spread on the far half of the atoms, so shallow, hydrogen-like levels are missing, and such a donor or acceptor shows as charged across the gap. Nor is one in which the host breaks down at an extreme charge, by joining its anions with more holes than the parts bring or by further atoms leaving their sites, though most that have a milder charge's shape do count, as do most pairs with v_O at +2. Such states weren't searched in full. A state's energy is its cell's less the perfect cell's, with its electrons exchanged at the valence band's top and no reservoir for its atoms. Its nearest atoms are in Å from its middle. An atom's moment is the spin in its share of the cell, which can be a neighbour's dangling bond's. A small v is a vacancy.", "notes_with_values_in_HSE06_unless_they_name_another_method": ["Some of these results are doubtful; see the notes after them."], "band_gap_eV": {"HSE06": 3.14, "r2SCAN": 2.6}, "binding_energies": {"at_fixed_charge": [{"reaction": "Ge_Si(0) + Si_C(+1) → Ge_Si–Si_C(+1)", "binding_eV": {"HSE06": 0.1, "r2SCAN": 0.12, "r2SCAN_in_the_large_cell": 0.14}}, {"reaction": "Ge_Si(0) + Si_C(0) → Ge_Si–Si_C(0)", "binding_eV": {"HSE06": 0.1, "r2SCAN": 0.12, "r2SCAN_in_the_large_cell": 0.14}}], "by_fermi_level_in_HSE06": [{"fermi_level": "the valence band's top", "reaction": "Ge_Si(0) + Si_C(+1) → Ge_Si–Si_C(+1)", "binding_eV": {"HSE06": 0.1}}, {"fermi_level": "mid-gap", "reaction": "Ge_Si(0) + Si_C(0) → Ge_Si–Si_C(0)", "binding_eV": {"HSE06": 0.1}}, {"fermi_level": "the conduction band's bottom", "reaction": "Ge_Si(0) + Si_C(0) → Ge_Si–Si_C(0)", "binding_eV": {"HSE06": 0.1}}], "between_neutral_defects_in_HSE06": {"binding_eV": {"HSE06": 0.1}, "with_their_carriers_in_the_crystal": []}, "further_apart_in_r2SCAN": {"charge": 0, "about": "Some pairings beyond nearest neighbours, on the nearest pair's kinds of site, each relaxed once at its spin, with no search. A negative energy means that it's bound more strongly.", "pairings": [{"sites_apart_Å": 3.61, "energy_above_the_nearest_pair_eV": {"r2SCAN": 0.09}}]}}, "stable_charges_in_HSE06": [1, 0], "charge_transition_levels": [{"transition": "(+1/0)", "above_valence_band_eV": {"HSE06": 0.3, "r2SCAN": 0.05, "r2SCAN_in_the_large_cell": 0.08}, "below_conduction_band_in_HSE06_eV": 2.84}], "parts_alone": {"Ge_Si": {"stable_charges_in_HSE06": [0], "charge_transition_levels": []}, "Si_C": {"stable_charges_in_HSE06": [1, 0], "charge_transition_levels": [{"transition": "(+1/0)", "above_valence_band_eV": {"HSE06": 0.3, "r2SCAN": 0.05, "r2SCAN_in_the_large_cell": 0.07}, "below_conduction_band_in_HSE06_eV": 2.84}]}}, "states": [{"method": "HSE06, with r²SCAN's change to the finer mesh in its energy", "charge": 4, "stable_for_fermi_levels_eV": null, "net_spin_μB": 0, "structure": "One Ge lies on a 4-fold site of Si, with 3 C at 1.89 to 1.91 Å. One Si lies between the sites, with 2 C at 1.98 to 2.25 Å and 3 Si at 2.20 to 2.47 Å. A 4-fold site of C is empty, 2.05 Å from the Ge and 1.03 Å from the Si. Those two atoms are 3.07 Å apart. Of the host's other atoms, these have drawn together: Si–Si from 3.08 to 2.51 Å, Si–Si from 3.08 to 2.51 Å, C–Si from 3.15 to 2.09 Å and Si–Si from 3.08 to 2.59 Å.", "energy_eV": {"HSE06": -4038.477}, "of_which_Kumagai_Oba_correction_eV": 2.879}, {"method": "HSE06, with r²SCAN's change to the finer mesh in its energy", "charge": 3, "stable_for_fermi_levels_eV": null, "net_spin_μB": 3, "structure": "One Si lies on a 4-fold site of C, with 3 Si at 2.24 to 2.26 Å and 1 Ge at 2.29 Å. One Ge lies on a 4-fold site of Si, with 3 C at 1.92 Å and 1 Si at 2.29 Å. Those two atoms are 2.29 Å apart. Its largest moments, in μB, are 0.76 on Si, 0.12 on Ge, 0.12 on Si, 0.11 on C, 0.11 on Si and 0.11 on Si.", "energy_eV": {"HSE06": -4039.117}, "of_which_Kumagai_Oba_correction_eV": 1.671}, {"method": "HSE06, with r²SCAN's change to the finer mesh in its energy", "charge": 2, "stable_for_fermi_levels_eV": null, "net_spin_μB": 2, "structure": "One Si lies on a 4-fold site of C, with 3 Si at 2.16 to 2.23 Å and 1 Ge at 2.26 Å. One Ge lies on a 4-fold site of Si, with 3 C at 1.91 to 1.94 Å and 1 Si at 2.26 Å. Those two atoms are 2.26 Å apart. Its largest moments, in μB, are 0.48 on Si, 0.12 on Si, 0.11 on C, 0.11 on Si and 0.10 on Ge.", "energy_eV": {"HSE06": -4039.636}, "of_which_Kumagai_Oba_correction_eV": 0.822}, {"method": "HSE06, with r²SCAN's change to the finer mesh in its energy", "charge": 1, "stable_for_fermi_levels_eV": [0.0, 0.3], "net_spin_μB": 1, "structure": "One Ge lies on a 4-fold site of Si, with 3 C at 1.92 to 1.95 Å and 1 Si at 2.24 Å. One Si lies on a 4-fold site of C, with 3 Si at 2.15 to 2.20 Å and 1 Ge at 2.24 Å. Those two atoms are 2.24 Å apart. Its largest moments, in μB, are 0.24 on Si, 0.10 on Ge and 0.10 on C.", "energy_eV": {"HSE06": -4039.759}, "of_which_Kumagai_Oba_correction_eV": 0.262, "nearest_atoms": ["Ge 0.03 1.04 0.41", "Si -0.03 -1.04 -0.41", "C 1.64 1.77 -0.36", "C 0.00 0.84 2.32", "C -1.62 1.73 -0.37", "Si -1.79 -2.00 0.40", "Si 0.00 -0.97 -2.56", "Si 1.79 -1.96 0.42"], "next_state_found": {"method": "HSE06, with r²SCAN's change to the finer mesh in its energy", "higher_by_eV": {"HSE06": 0.02}, "net_spin_μB": 1, "structure": "One Ge lies on a 4-fold site of Si, with 3 C at 1.94 Å and 1 Si at 2.20 Å. One Si lies on a 4-fold site of C, with 3 Si at 2.15 to 2.21 Å and 1 Ge at 2.20 Å. Those two atoms are 2.20 Å apart. Its largest moments, in μB, are 0.25 on Si and 0.11 on Si."}}, {"method": "HSE06, with r²SCAN's change to the finer mesh in its energy", "charge": 0, "stable_for_fermi_levels_eV": [0.3, 3.14], "net_spin_μB": 0, "structure": "One Ge lies on a 4-fold site of Si, with 3 C at 1.94 to 1.95 Å and 1 Si at 2.18 Å. One Si lies on a 4-fold site of C, with 3 Si at 2.15 Å and 1 Ge at 2.18 Å. Those two atoms are 2.18 Å apart.", "energy_eV": {"HSE06": -4039.461}, "of_which_Kumagai_Oba_correction_eV": 0, "nearest_atoms": ["Ge 0.00 1.02 0.38", "Si 0.00 -1.02 -0.38", "C -1.63 1.77 -0.36", "C 1.64 1.78 -0.36", "C 0.00 0.84 2.32", "Si 1.76 -1.98 0.39", "Si 0.00 -0.97 -2.52", "Si -1.76 -1.99 0.38"], "next_state_found": {"method": "HSE06, with r²SCAN's change to the finer mesh in its energy", "higher_by_eV": {"HSE06": 0.03}, "net_spin_μB": 0, "structure": "One Ge lies on a 4-fold site of Si, with 3 C at 1.94 Å and 1 Si at 2.20 Å. One Si lies on a 4-fold site of C, with 3 Si at 2.14 Å and 1 Ge at 2.20 Å. Those two atoms are 2.20 Å apart."}}], "search": {"charges_tried": [-2, -1, 0, 1, 2, 3, 4], "r2SCAN_relaxations_in_the_small_cell": 361, "r2SCAN_relaxations_in_the_main_cell": 34, "HSE06_relaxations": 16}, "host_crystal": {"lattice": "relaxed in r²SCAN", "primitive_cell_Å": ["3.0775 0.0000 0.0000", "-1.5388 2.6652 0.0000", "0.0000 0.0000 10.0765"], "atoms_Å": ["Si 0.0000 0.0000 10.0762", "Si 0.0000 0.0000 5.0380", "Si 0.0000 1.7768 2.5194", "Si 1.5388 0.8884 7.5577", "C 0.0000 0.0000 1.8885", "C 0.0000 0.0000 6.9268", "C 0.0000 1.7768 4.4143", "C 1.5388 0.8884 9.4526"], "static_permittivity_in_r2SCAN_xx_yy_zz": [9.7, 9.7, 10.4], "supercells": {"small": {"atoms": 96, "nearest_image_Å": 10.7}, "main": {"atoms": 160, "nearest_image_Å": 12.3, "matrix": [[0, 4, 0], [2, -1, -1], [-5, -2, 0]], "k_point": [0.188, 0.145, 0.25]}, "large": {"atoms": 320, "nearest_image_Å": 15.9}}}, "notes_on_the_results": {"notes_with_values_in_HSE06_unless_they_name_another_method": ["Ge_Si–Si_C(+1) is metastable: in r²SCAN the same atoms are 0.98 eV lower as another defect, which isn't counted and wasn't itself searched. There: One Ge lies on a 4-fold site of C, with 4 Si at 2.17 to 2.23 Å. Its largest moments, in μB, are 0.22 on Ge and 0.10 on Si.", "Ge_Si–Si_C(0) is metastable: in r²SCAN the same atoms are 0.93 eV lower as another defect, which isn't counted and wasn't itself searched. There: One Ge lies on a 4-fold site of C, with 4 Si at 2.16 to 2.17 Å."]}, "run_times": ["search of many r²SCAN relaxations, four at a time, in the small cell, 9 runs (96 atoms): 361 to 1,245 s each on 16 vCPUs (AMD EPYC).", "r²SCAN relaxation, in the main cell, 36 runs: 28 to 187 s each on 8 vCPUs (AMD EPYC, Intel Xeon).", "HSE06 band edges, in the primitive cell (8 atoms): 8 s on 32 vCPUs (AMD EPYC).", "r²SCAN band edges, in the primitive cell, 2 runs (8 atoms): 6 to 10 s each on 32 vCPUs (AMD EPYC).", "HSE06 relaxation, in the main cell, 17 runs: 5 to 12 s each on one H100.", "r²SCAN single point, in the main cell on 2×2×2 k-points, 29 runs: 35 to 113 s each on 16 vCPUs (AMD EPYC, Intel Xeon).", "r²SCAN single point, in the main cell, 12 runs: 21 to 75 s each on 8 vCPUs (AMD EPYC, Intel Xeon).", "r²SCAN relaxation, in the large cell: 31 s on 32 vCPUs (AMD EPYC).", "r²SCAN relaxation, in the large cell, 3 runs: 4 to 10 s each on one H100."]}